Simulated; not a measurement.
{"formula": "CaAg2SnBr6", "space_group": "R-3", "property": "Bader charges", "method": {"name": "r²SCAN+rVV10, with Bader's analysis of the density", "program": "our DFT code", "known_error": "In our tests on over 100 crystals, our DFT code's and VASP's mean charges of an element differed by 0.01 e in the median, and by about 0.3 e at most, in perchlorates, where our DFT code's match a calculation with all the electrons."}, "notes": ["A Bader charge is not an oxidation state: in a salt it's usually smaller, and in an alloy it also counts how the atoms share the space.", "Our own script averages the atoms' charges, and gives any maximum of the density on a bond between two like atoms of a non-metal or metalloid to those atoms.", "The values leave out spin–orbit coupling.", "The remaining notes are on the crystal's structure and ground state.", "r²SCAN+rVV10 puts Cu's and Ag's filled d levels too high, so such a compound's gap is typically 1 to 2 eV too narrow, and can close."], "caution": "The crystal's structure or ground state is in some doubt; see the notes after the results.", "values": {"mean_charges_e": {"Ag": 0.51, "Ca": 1.57, "Sn": 1.22, "Br": -0.63}, "mean_basin_volumes_Å3": {"Ag": 19.8, "Ca": 13.7, "Sn": 22.9, "Br": 36.5}}, "structure": {"cell": {"a": 7.092, "c": 20.544}, "sites": [["Ag", "6c", 0, 0, 0.3305], ["Ca", "3a", 0, 0, 0], ["Sn", "3b", 0, 0, 0.5], ["Br", "18f", 0.001, 0.331, 0.7471]], "relaxed_in": "r²SCAN+rVV10", "starting_structure": "a calculated one from the Alexandria database"}, "ground_state": {"method": "r²SCAN+rVV10", "program": "our DFT code", "energy_above_hull_meV_per_atom": 36, "magnetic_order": "none"}, "notes_on_the_results": {"notes": ["The remaining notes are on the crystal's structure and ground state.", "The crystal's relaxation moved far from the starting structure.", "The crystal's relaxation began in space group R3 with 10 atoms in the primitive cell, and ended within 0.03 Å of the higher symmetry of space group R-3."]}, "run_times": {"this_property": ["Our DFT code, r²SCAN+rVV10 single point with Bader charges (10 atoms, 162 k-points): 66 s on 4 vCPUs (Intel Xeon)."]}}